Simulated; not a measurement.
{"formula": "Sr2AuSb", "space_group": "Fm-3m", "property": "infrared spectrum", "method": {"name": "r²SCAN+rVV10, from the harmonic vibrations at Γ and the Born charges, with the response to a field in r²SCAN", "program": "dft", "known_error": "In our tests of r²SCAN on 200 measured infrared and Raman lines of 41 crystals, half of the frequencies were within 1.6% and nine in ten within 7%, soft ones worst, but no intensity was compared with a measurement."}, "notes": ["By symmetry, the optical modes are T2g, seen in Raman spectra alone; and 2T1u, seen in infrared spectra alone.", "Only a few kinds of bond are examined in naming a mode's motion, so it may also stretch others.", "The lines are at their harmonic, transverse frequencies. Stability away from Γ wasn't calculated. Intensities are areas, averaged over directions and for a mole of the formula as it's written. A relative one has the largest as 100, and is null where symmetry forbids the line. Only the main shares of the kinetic energy are given.", "The values leave out spin–orbit coupling.", "The remaining notes are on the crystal's structure and ground state.", "Without spin–orbit coupling, a narrow gap in r²SCAN+rVV10 of a compound of Sb, Te, Hg or Tl can be too wide as well as too narrow.", "With spin–orbit coupling a gap in r²SCAN+rVV10 is usually too narrow, so it needn't be nearer the real one than the gap without."], "values": {"infrared_active_lines": 2, "strongest_line_cm-1": 117, "its_intensity_km_per_mol": 986, "total_intensity_km_per_mol": 993, "highest_polar_longitudinal_frequency_cm-1": 145, "lines": [{"frequency_cm-1": 47, "symmetry": "T1u", "relative_intensity": 0, "raman_active": false, "kinetic_energy": "Au 60%, Sr 20%, Sb 20%"}, {"frequency_cm-1": 117, "symmetry": "T1u", "relative_intensity": 100, "raman_active": false, "kinetic_energy": "Sb 56%, Sr 44%", "motion": "stretches Sr–Sb"}, {"frequency_cm-1": 122, "symmetry": "T2g", "relative_intensity": null, "raman_active": true, "kinetic_energy": "Sr 100%"}]}, "structure": {"cell": {"a": 7.834}, "sites": [["Sr", "8c", 0.25, 0.25, 0.25], ["Au", "4a", 0, 0, 0], ["Sb", "4b", 0.5, 0.5, 0.5]], "relaxed_in": "r²SCAN+rVV10", "starting_structure": "a calculated one from the Materials Project"}, "ground_state": {"method": "r²SCAN+rVV10", "program": "dft", "energy_above_hull_meV_per_atom": 16, "magnetic_order": "none"}, "notes_on_the_results": {"notes": ["The Born charges, as means over directions and each element's atoms, are 2.70 for Sr, −0.84 for Au and −4.55 for Sb. A flat surface's strongest phonon polariton, at which the permittivity is −1, lies at 144 cm⁻¹."]}, "run_times": {"this_property": ["r²SCAN+rVV10 finite-difference Γ-point phonons with their ground state (4 atoms, 6×6×6 k-mesh): 40 s on 4 vCPUs (Intel Xeon Platinum 8375C).", "r²SCAN DFPT permittivity and Born charges with their ground state (4 atoms, 6×6×6 k-mesh, 13×13×13 k-mesh for the density and further k-points of its own for the field's response): 84 s on 4 vCPUs (AMD EPYC).", "Together these used 8.3 vCPU-minutes."]}}